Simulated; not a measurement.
{"formula": "Bi2O2(SeO4)", "space_group": "Ccce", "property": "Seebeck coefficient against doping and temperature", "of": {"carriers": "electrons"}, "method": {"name": "Boltzmann equation at a constant relaxation time, on HSE06's bands with spin–orbit coupling, as our own script fitted them to its levels and r²SCAN's", "program": "The DFT code and BoltzTraP2 26.3.1"}, "notes": ["BoltzTraP2 interpolated the bands from 217 k-points that symmetry leaves distinct, and misses further points near the edges by about 1 meV.", "Each mass is that of one parabolic band with as many electrons and the same conductivity or Seebeck coefficient.", "The values without an axis are for grains of all orientations side by side.", "While one sign of carrier conducts, the coefficient depends on how the relaxation time changes with energy, and not on its length. The second set of values has scattering in proportion to the density of states, which in doped crystals missed measurements by more, nearly always falling short, and sometimes had the wrong sign.", "The highest power factor is sought among the dopings of 10¹⁷ to 10²¹ per cm³ that give the coefficient the carriers' own sign, and leave the Fermi level within 0.5 eV of the gap.", "Doping only moves the Fermi level in the static crystal's bands, which is crude at 10²¹ per cm³. Phonon drag and polarons are left out, and whether the crystal can be so doped or so heated isn't calculated.", "The remaining notes are on the crystal's structure and ground state.", "With spin–orbit coupling a gap in r²SCAN is usually too narrow, so it needn't be nearer the real one than the gap without."], "caution": "Some of these results are doubtful; see the notes after them.", "values": {"net_doping_per_cm3": [1e+18, 1e+19, 1e+20, 1e+21], "seebeck_coefficient_microvolt_per_K": {"300 K": [-432, -239, -85, -17], "600 K": [-525, -328, -149, -35], "900 K": [-580, -382, -195, -52]}, "seebeck_coefficient_with_scattering_by_density_of_states_microvolt_per_K": {"300 K": [-381, -193, -52, -8], "600 K": [-470, -275, -101, -15], "900 K": [-522, -325, -141, -21]}, "seebeck_coefficient_by_axis_microvolt_per_K": {"a": {"300 K": [-433, -240, -86, -18], "600 K": [-527, -331, -153, -37], "900 K": [-584, -387, -200, -56]}, "b": {"300 K": [-429, -236, -79, -4], "600 K": [-514, -317, -134, -6], "900 K": [-559, -361, -170, -11]}, "c": {"300 K": [-433, -240, -86, -19], "600 K": [-527, -331, -152, -38], "900 K": [-584, -387, -200, -58]}}, "conductivity_over_relaxation_time_1e18_per_ohm_m_s": {"300 K": [0.046, 0.46, 4.3, 31], "600 K": [0.044, 0.44, 4.2, 30], "900 K": [0.041, 0.41, 3.9, 29]}, "conductivity_over_relaxation_time_by_axis_1e18_per_ohm_m_s": {"a": {"300 K": [0.055, 0.55, 5.2, 41], "600 K": [0.052, 0.52, 5.1, 40], "900 K": [0.05, 0.5, 4.9, 39]}, "b": {"300 K": [0.028, 0.27, 2.5, 9.2], "600 K": [0.025, 0.25, 2.3, 8.9], "900 K": [0.022, 0.22, 2.0, 8.4]}, "c": {"300 K": [0.056, 0.56, 5.3, 42], "600 K": [0.054, 0.54, 5.2, 41], "900 K": [0.051, 0.51, 5.0, 39]}}, "fermi_level_above_the_conduction_band_bottom_eV": {"300 K": [-0.06, 0.0, 0.12, 0.47], "600 K": [-0.19, -0.06, 0.09, 0.46], "900 K": [-0.33, -0.15, 0.06, 0.46]}, "conductivity_mass_in_electron_masses": {"300 K": [0.61, 0.61, 0.65, 0.92], "600 K": [0.64, 0.65, 0.68, 0.94], "900 K": [0.69, 0.69, 0.71, 0.98]}, "seebeck_mass_in_electron_masses": {"300 K": [0.62, 0.62, 0.64, 0.57], "600 K": [0.64, 0.64, 0.65, 0.58], "900 K": [0.65, 0.65, 0.66, 0.59]}, "highest_power_factor_over_relaxation_time_1e10_W_per_m_K2_s": {"300 K": 3.4, "600 K": 9.4, "900 K": 16}, "doping_at_that_power_factor_per_cm3": {"300 K": 4e+19, "600 K": 1e+20, "900 K": 2e+20}, "seebeck_coefficient_at_that_power_factor_microvolt_per_K": {"300 K": -135, "600 K": -134, "900 K": -145}, "gap_of_these_bands_eV": 3.0}, "structure": {"origin_choice": 2, "cell": {"a": 5.727, "b": 15.221, "c": 5.746}, "sites": [["Bi", "8f", 0, 0.5788, 0.25], ["Se", "4a", 0, 0.25, 0.25], ["O", "8h", 0.25, 0, 0.0116], ["O", "16i", 0.1569, 0.1803, 0.4063]], "relaxed_in": "r²SCAN", "starting_structure": "a guess, made by putting other elements into another crystal's structure, and relaxing or resizing it with learned potentials"}, "ground_state": {"method": "r²SCAN", "program": "dft", "energy_above_hull_meV_per_atom": 9, "magnetic_order": "none"}, "notes_on_the_results": {"notes": ["The bands are r²SCAN's, corrected by a fit to HSE06's own levels at 50 k-points. Near the edges the fit misses a point that is left out of it by about 14 meV, on average.", "The bands have a gap of 3.00 eV, against a gap of 2.26 eV in r²SCAN with spin–orbit coupling.", "Within 0.3 eV of their bottom, the conduction bands have minima at the zone-boundary point k = (0, 1, 0) (one valley). Here k is in the reciprocal axes of the conventional cell. Near the valence band's top the fit misses one of HSE06's own levels by 37 meV. Valleys with a barrier of under 15 meV between them count as one.", "The remaining notes are on the crystal's structure and ground state.", "Without spin–orbit coupling, a wide gap in r²SCAN of an oxide of Bi is typically within about 10% of the measured edge of absorption."], "on_the_method": {"known_error": "In our only tests with gaps over 1 eV in r²SCAN, on three oxides and TiCoSb, whose gaps reach 2.2 eV, it fell short of all 14 measured coefficients, typically by a third."}}, "run_times": {"this_property": ["r²SCAN+SOC single point with band energies, 7 runs (18 atoms, 36 k-points): from 16 s (bands at 8 k-points) to 36 s (bands at 57 k-points) on 16 vCPUs (AMD EPYC), summing to 2.9 min.", "Gaussian-process model of a hybrid's correction to the bands, 4 runs: 1 to 2 s each on 4 vCPUs (AMD EPYC), summing to 6 s.", "HSE06+SOC single point with band energies, 6 runs (18 atoms, 3×3×3 k-mesh, light settings): from 75 s (bands at 6 k-points) to 1.7 min (bands at 9 k-points) on 32 vCPUs (AMD EPYC), summing to 8.6 min.", "BoltzTraP2, band interpolation and Boltzmann transport (18 atoms, 10 bands, 217 irreducible k-points): 4 s on 4 vCPUs (AMD EPYC).", "BoltzTraP2, band interpolation and search for valleys (18 atoms, 10 bands, 217 irreducible k-points): 2 s on 4 vCPUs (AMD EPYC).", "Together these used 5.3 vCPU-hours."]}}